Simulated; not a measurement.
{"formula": "Ba2Zn3In4Al", "space_group": "P-4m2", "property": "Bader charges", "method": {"name": "r²SCAN, with Bader's analysis of the density", "program": "our DFT code", "known_error": "In our tests on over 100 crystals, our DFT code's and VASP's mean charges of an element differed by 0.01 e in the median, and by about 0.3 e at most, in perchlorates, where our DFT code's match a calculation with all the electrons."}, "notes": ["Sites are numbered by element in the order of the structure's list, and are given only where an element's atoms differ by 0.05 e or more.", "A Bader charge is not an oxidation state: in a salt it's usually smaller, and in an alloy it also counts how the atoms share the space.", "Our own script averages the atoms' charges, and gives any maximum of the density on a bond between two like atoms of a non-metal or metalloid to those atoms.", "Electrons between the atoms, as in an electride, count as an atom's unless the density has a maximum there."], "values": {"mean_charges_e": {"Ba": 1.22, "Zn": -0.32, "In": -0.47, "Al": 0.4}, "charges_of_unlike_sites_e": {"Zn1": -0.23, "Zn2": -0.37, "In1": -0.22, "In2": -0.22, "In3": -0.72}, "mean_basin_volumes_Å3": {"Ba": 27.9, "Zn": 21.7, "In": 29.0, "Al": 19.7}}, "structure": {"cell": {"a": 4.67, "c": 11.765}, "sites": [["Ba", "2g", 0, 0.5, 0.247], ["Zn", "1a", 0, 0, 0], ["Zn", "2g", 0, 0.5, 0.636], ["In", "1c", 0.5, 0.5, 0.5], ["In", "1d", 0, 0, 0.5], ["In", "2g", 0, 0.5, 0.8686], ["Al", "1b", 0.5, 0.5, 0]], "relaxed_in": "r²SCAN", "starting_structure": "a calculated one from the Alexandria database"}, "ground_state": {"method": "r²SCAN", "program": "our DFT code", "energy_above_hull_meV_per_atom": 33, "magnetic_order": "none"}, "run_times": {"this_property": ["Our DFT code, r²SCAN single point with Bader charges (10 atoms, 384 k-points): 44 s on 4 vCPUs (AMD EPYC)."]}}